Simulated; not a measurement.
{"formula": "MgSn", "space_group": "C2/m", "property": "optical response and colour of a metal", "method": {"name": "r²SCAN", "program": "dft", "known_error": "In our tests on 21 metals, its reflectance near 633 nm missed the measured one by 4 percentage points in the median, but by 19 to 28 in copper, TiN and AuAl₂, and in an earlier test by 38 in VN."}, "notes": ["The spectrum is that of independent particles, without local fields or spin–orbit coupling. The free electrons' damping isn't calculated, but taken as 0.1 eV. The transitions between bands are smeared by 0.1 eV, and their lifetimes, which would smooth peaks and dips, are left out.", "A reflectance is a flat surface's at normal incidence, and the colour is that of its mirror reflection in daylight. They and ε are means over polarisations. The film is free-standing and has that mean ε, and the sunlight is AM1.5G. The sphere is far smaller than the wavelength, and a value for a range is a mean over photon energy. The dip is the lowest clear local minimum from 390 to 750 nm, and its place is only rough.", "The lowest plasmon is taken as the first energy at which ε₁ rises through zero with an ε₂ under 2, or under 5 if that zero is sharp. The strongest peak of energy loss can lie far higher. Over 8 eV ε₁ often grazes zero, so the plasmon can be many eV wide, and another zero could have counted. Its energy hasn't been tested against measurement.", "The remaining notes are on the crystal's structure and ground state.", "r²SCAN puts grey tin, the reference for Sn, about 0.1 eV per atom too far below white tin, the metal (against the real difference in Mehl et al., arXiv:2010.07168). So a metal's formation energy can be about 0.1 eV too high for each Sn atom, as our fit to measured intermetallics also finds, with a wide scatter. That changes its energy above the hull only where elemental Sn is a competing phase."], "caution": "The crystal's structure or ground state is in some doubt; see the notes after the results.", "values": {"unscreened_plasma_energy_of_free_electrons_eV": 7.16, "least_unscreened_plasma_energy_over_polarisations_eV": 5.45, "polarisation_of_plasmon_and_onset": "in the direction in which the crystal conducts best", "lowest_plasmon_eV": 13.01, "interband_onset_eV": null, "reflectance_percent": {"450 nm": 74, "550 nm": 66, "633 nm": 65, "650 nm": 65}, "permittivity_at_633_nm": {"ε1": -3.0, "ε2": 26}, "dip_in_reflectance": {"wavelength_nm": 740, "reflectance_percent": 64}, "interband_ε2": {"0.5 eV": 43, "0.75 eV": 36, "1 eV": 24, "1.25 eV": 24, "1.5 eV": 23, "2 eV": 26, "3 eV": 15, "5 eV": 2.8}, "plasmonic_quality_−ε1/ε2_at_633_nm": 0.11, "colour_CIELAB": {"L*": 85, "a*": 0, "b*": -5, "C*": 5}, "sunlight_absorbed_by_an_opaque_piece_percent": 29, "daylight_through_a_10_nm_film_percent": 13, "width_of_hyperbolic_range_eV": 0.0, "absorption_of_a_small_sphere_in_water_um2_per_um3": {"400 to 700 nm": 8.5, "700 to 1350 nm": 3.8}, "mean_interband_ε2_from_800_to_2500_nm": 29}, "structure": {"cell": {"a": 11.508, "b": 3.405, "c": 5.093, "beta": 106.93}, "sites": [["Mg", "4i", 0.1294, 0, 0.2664], ["Sn", "4i", 0.388, 0, 0.2466]], "relaxed_in": "r²SCAN", "starting_structure": "a calculated one from the Alexandria database"}, "ground_state": {"method": "r²SCAN", "program": "dft", "energy_above_hull_meV_per_atom": 120, "magnetic_order": "none"}, "notes_on_the_results": {"notes": ["The free electrons' plasma energy is 7.16 eV (8.9 along b, 6.7 at 31° from a and 5.4 at 14° from c). The plasmon is given for light polarised in the direction in which the crystal conducts best. With the transitions between bands, the lowest plasmon lies at 13.01 eV, where that polarisation's ε₁ rises through zero and ε₂, with the free electrons' part, is 0.16.", "Up to 8 eV, the mean ε₂ of the transitions between bands has a local peak of 35 at 2.4 eV. For light polarised in the direction in which the crystal conducts best, the ε₂ of the transitions between bands is already over 1 at 0.3 eV, the lowest energy that is looked at, so no onset is given. A clear window, in which it stays under 1 just above the plasmon, is looked for only where the plasmon lies under 5 eV.", "At 633 nm, by axis, ε is −22 + 18i along b, −3.4 + 27i at 39° from a and 16 + 34i at 22° from c. Depending on the polarisation, the reflectance runs from 58 to 78%, a contrast of 20 points.", "The absorption of a small sphere of it in water has no strong, clear peak between 0.5 and 5 eV, but rises to 72 μm² per μm³ by 5 eV. The sphere's plasmon needs ε₁ near −3.5 and a small ε₂.", "From 1.07 eV to 2.32 eV, ε₁ is negative for one polarisation and positive for another. But to count as hyperbolic it has to be larger in size than ε₂ in both, and no such range is 0.05 eV wide. Within that stretch it comes nearest at 1.84 eV, where ε is −24 + 22i along b and 16 + 28i at 20° from c.", "The remaining notes are on the crystal's structure and ground state.", "Another structure of this formula, one from the Materials Project in space group R-3m, lies 16 meV per atom below the crystal."]}, "run_times": {"this_property": ["r²SCAN single point with independent-particle optics (4 atoms, 720 k-points, 54 bands, k·p interpolation between the k-points): 34 s on 4 vCPUs (AMD EPYC)."]}}